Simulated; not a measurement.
{"step": "Al(CH3)2Cl* → Al(CH3)2* + Cl*", "covered_by": "iPr-amd*, 2 in the cell, or 1.2 a nm²", "abbreviations": {"iPr-amd": "N,N'-diisopropylacetamidinate, C8H17N2"}, "face": "NiAl(110)", "about": "Part of a network of reactions for the thermal atomic layer deposition of NiAl on itself. The slab was cut from the crystal at rev-vdW-DF2's lattice (a = 2.881 Å), and is 6.2 Å thick, with its lowest 50% of atoms held and Al and Ni outermost. In rev-vdW-DF2 it had the lowest surface energy of 8 endings of 5 low-index faces that aren't polar, each in its smallest cell, at chemical potentials midway between those of the film's equilibria with its two neighbouring solids. In rev-vdW-DF2's tests of this slab with Cl, CO and an adatom, a finer k-mesh than the energies' moved an energy of adsorption by up to 0.02 eV (1.2%), a wider cell (where the site was the same) by 0.01 eV (1.1%), and more held layers by 0.04 eV (2.9%), where the percentages are of those energies' mean size.", "method": "Plane-wave PAW DFT in our DFT code. rev-vdW-DF2 made the structures and vibrations, from starts that learned potentials proposed, and r²SCAN+rVV10, optB88-vdW and RPBE are single points on those structures. optB88-vdW is close kin to rev-vdW-DF2, so their agreement shows little. RPBE has no dispersion, so it binds large fragments too weakly, to the slab and to each other. A star marks what is adsorbed. Energies are electronic, with no zero-point energy unless they say so. PET-MAD ran with D3 dispersion. The slab is Al56Ni56, with its lowest 56 atoms held, in a cell of 1.64 nm² by 25 Å, with a dipole correction. Its k-mesh is 2×2 shifted for structures and 3×3 for energies, which are extrapolated from a Gaussian smearing of 0.2 eV. Each energy had a search for lower electronic states. rev-vdW-DF2's also tested for a magnet, and the other methods have spin only where it found one. In a bond or a structure the slab's atoms are marked (s) and the layer's (l), and z is from the slab's highest atom under the layer alone. Atoms count as bonded within 1.22 times the sum of their covalent radii plus 0.1 Å, and hollows of different stacking aren't told apart. Wavenumbers are with the slab held still, so by the reduced mass the stretch of a bond to one of its atoms is too low, by up to about half where that atom is much the lighter. The layer is held still too, so the stretch of a heavy atom's bond to one of its light atoms can be several times too low. The layer's copies are spectators, and whatever the equation names is added to them. Every structure has that same count, which stay whole on the slab but are arranged anew, and its energy is taken against the layer alone, as its own search arranged it, which needn't be the lowest way. What is added can squeeze the spectators into the rest of a small cell, which can cost more than on a wide face at this coverage. Only a metal atom that is added, bare or in a complex, may bond to spectators, and not if one of its ligands is their like. Any other bond to one counts as another species, and so as another step. Whether such a layer would form, or last at a process's temperature, isn't tested here. Each reactant and product is at its lowest found, in a cell of its own with the whole layer. But Al(CH3)2Cl* was sought by landing the free molecule, so a lower form may lie behind a barrier. A path may pass through such a form, and the values still count from the given one.", "the_layer_alone_in_rev-vdW-DF2": {"copies_by_their_bonds": {"N to 1 Al (×2)": 2}}, "search": "The learned potential PET-MAD began 18 scans and 40 guesses with the bonds half made, tried tops in 64 further arrangements of the spectators, and refined the lowest. DFT tried 3 of its lowest paths, and a lower one may exist. Moves between sites, of the spectators too, are taken to be faster than the step.", "known_errors": ["Against 15 barriers of small molecules on Ru, Rh, Ir and NiAl, derived from measurements (three are those of functionals that match molecular beams, one of them RPBE), the mean absolute error was 0.41 eV (46% of the mean size) in rev-vdW-DF2, 0.50 (55%) in r²SCAN+rVV10, 0.35 (39%) in optB88-vdW and 0.16 (18%) in RPBE. On average rev-vdW-DF2 put the 7 from the gas 0.56 eV (77%) too low, the 5 splittings on the surface 0.29 eV (31%) too low and the 3 recombinations 0.28 eV (22%) too high. In rev-vdW-DF2, 29 differences between them of over 0.2 eV (0.87 on average) were 58% off, and 86% had the right sign. So rev-vdW-DF2 missed our pass mark (0.2 eV and 25%, with differences under 50% off and 85% right in sign). RPBE met it. Trends between faces are barely tested. No measured case had a halogen, a precursor or a large ligand, or was on Mo or a silicide.", "In all 26 whole reactions that were checked against tabulated enthalpies (of metal halides, carbonyls and RuO₄), all four methods put the way from the gaseous precursor to the film too far uphill, by a mean 1.6 to 1.9 eV a molecule (47% to 57% of the mean size). Their spread doesn't show this error, and how it's shared among the steps is unknown.", "That check is of clean faces. Among spectators only two values were checked, water's binding among O on Ru and CO's barrier to burning among O on Rh (with 0.44 of a layer, against the measured 0.5), and the mean absolute error was 0.18 eV (20% of the mean size) in rev-vdW-DF2, 0.33 (37%) in r²SCAN+rVV10, 0.18 (21%) in optB88-vdW and 0.27 (30%) in RPBE. These are too few for a pass.", "A lower arrangement may exist. A fragment that is no step's reactant has seldom had such a start.", "Of 161 random states and tops on covered faces, a search twice as long from another seed found one lower by over 0.1 eV for 29 (18%), by 1.12 eV at most, and only a higher one for 25. It found one for 1 of the 2 that had none.", "In 14 random cases with no spin in the narrower cells, VASP's r²SCAN+rVV10 gave the saddles' heights over their two ends within 0.008 eV of this program's on average (1.0% of their mean size), and 0.04 eV at worst."], "outcome": "The top is a saddle that was converged on DFT's forces, with a negative curvature along its mode. DFT relaxations from its two sides gave the structures before and after it. Those could stop at 0.05 eV/Å, so either may be a shelf and no true minimum.", "top_above_the_reactants_eV": {"covered": {"rev-vdW-DF2": 0.39, "r²SCAN+rVV10": 0.36, "optB88-vdW": 0.45, "RPBE": 0.51, "range": "0.15 eV, 35% of their mean size (0.09 eV without RPBE)"}, "clean": {"rev-vdW-DF2": 0.21, "r²SCAN+rVV10": 0.13, "optB88-vdW": 0.27, "RPBE": 0.31}}, "top_above_the_free_molecule_eV": {"covered": {"rev-vdW-DF2": -0.53, "r²SCAN+rVV10": -0.83, "optB88-vdW": -0.5, "RPBE": 1.48, "range": "2.31 eV, 277% of their mean size (0.33 eV without RPBE)", "signs": "differ, but only by RPBE's"}, "clean": {"rev-vdW-DF2": -0.95, "r²SCAN+rVV10": -1.15, "optB88-vdW": -0.95, "RPBE": 0.05}}, "rise_of_the_top_from_the_clean_face_eV": {"rev-vdW-DF2": 0.42, "r²SCAN+rVV10": 0.33, "optB88-vdW": 0.45, "RPBE": 1.43, "range": "1.10 eV, 167% of their mean size (0.12 eV without RPBE)", "signs": "agree"}, "entrance": "PET-MAD pressed the molecule through the layer onto the slab and lifted it off in several ways, and DFT relaxed only the highest point of the lowest one or two, with the height of its centre held and springs that keep its bonds from stretching far, which can raise it. A point whose layer then moved by over 0.8 Å is passed over, so the easiest way in may be lower. It lay 6.2 Å from the slab, and at -0.29 eV against the free molecule in rev-vdW-DF2. So no clear barrier over the gas was seen, but the potential may hide one further in. The layer moved by up to 0.4 Å in that relaxation, so a point further in may lie higher.", "rates": {"about": "By transition-state theory, at kT/h over the highest in free energy of the top and the two sides, with no tunnelling, diffusion or count of equivalent paths. Where two fragments meet, a constant is per site, and is to be multiplied by both coverages. The adsorbate's atoms vibrate harmonically on a rigid slab, with imaginary modes and those under 50 cm⁻¹ raised to that, which understates the entropy of what is loosely bound. They leave out the layer's own vibrations and the entropy of its arrangements. The products apart have no energy here, so no rise to them is counted.", "°C": [200, 300, 400], "forward": {"rev-vdW-DF2_zero_point_change_to_the_top_eV": -0.02, "rev-vdW-DF2_prefactor_over_the_top_at_300_°C_per_s": "5.2e+12", "log10_rate_constant_per_s": {"rev-vdW-DF2": [8.8, 9.5, 10.0], "r²SCAN+rVV10": [9.1, 9.8, 10.2], "optB88-vdW": [8.1, 9.0, 9.5], "RPBE": [7.5, 8.4, 9.1], "range": [1.6, 1.4, 1.1], "range_without_RPBE": [1.0, 0.8, 0.7]}}, "from_the_gas": {"about": "Of an ideal gas that is trapped at every collision, and then either leaves or takes this step, on 15 sites a nm². It assumes a free way to where the path begins, which may be a ready hole in the layer, so the real chance may be orders of magnitude lower.", "collisions_per_site_and_s_at_10_Pa": [8400.0, 7600.0, 7000.0], "log10_chance_per_collision_if_the_way_in_is_free": {"rev-vdW-DF2": [-0.4, -1.0, -1.5], "r²SCAN+rVV10": [0.0, 0.0, -0.1], "optB88-vdW": [-0.6, -1.2, -1.7], "RPBE": [-21.6, -18.6, -16.6], "range": [21.6, 18.6, 16.5], "range_without_RPBE": [0.6, 1.2, 1.6]}}}, "in_rev-vdW-DF2": {"apart": {"Al(CH3)2Cl*": "Al to 2 Al and 1 Ni; Cl to 1 Al", "Al(CH3)2*": "Al to 2 Al and 2 Ni"}, "along_the_path": {"before": {"eV_against_the_top_on_the_structures_mesh": -0.14, "parting_Al1–Cl10_Å": 2.33, "bonded": "Al to 1 Al and 2 Ni; Cl to 1 Ni"}, "top": {"eV_against_the_top_on_the_structures_mesh": 0.0, "parting_Al1–Cl10_Å": 2.84, "bonded": "Al to 2 Al and 2 Ni; Cl to 1 Al and 1 Ni"}, "after": {"eV_against_the_top_on_the_structures_mesh": -0.03, "parting_Al1–Cl10_Å": 3.5, "bonded": "Al to 2 Al and 2 Ni; Cl to 1 Al and 2 Ni"}}, "at_the_top": {"bonds_to_the_slab_Å": {"Al1–Ni(s)": [2.45, 2.76], "Al1–Al(s)": [2.96, 3.07], "Cl10–Ni(s)": [2.43], "Cl10–Al(s)": [2.54]}, "own_bonds_Å": {"Al1–C2": 2.0, "Al1–C6": 1.99, "Al1–Cl10": 2.84}, "bader_charge_e": -0.21, "bader_charges_e": {"Al1": 1.99, "C2": -0.69, "C6": -0.69, "Cl10": -0.72}, "work_function_eV": {"the_layer_alone": 3.48, "with_it": 3.63}, "wavenumbers_cm-1": "62i 64 71 87 111 126 146 153 167 183 189 229 547 554 597 631 633 721 1149 1158 1384 1389 1392 1403 2900 2905 2966 2977 2991 2996", "to_the_nearest_spectators_Å": ["H3–H(l) 2.30", "Cl10–H(l) 2.92"], "structure_Å": "Al1 0.00 0.00 1.84; C2 -0.80 1.45 2.97; H3 0.04 2.01 3.42; H4 -1.37 0.98 3.79; H5 -1.46 2.18 2.47; C6 1.05 -1.21 3.03; H7 1.46 -2.12 2.58; H8 0.47 -1.48 3.93; H9 1.92 -0.60 3.37; Cl10 -2.58 -1.19 1.77; Al(s) -1.42 1.43 -0.32; Al(s) 1.00 -1.99 -0.27; Ni(s) 0.91 0.48 -0.38; Ni(s) -1.32 -1.10 -0.31; Al(s) -3.79 -0.22 -0.24; H(l) 2.19 2.78 3.65; H(l) -3.89 1.20 2.78"}}, "notes": ["Some of the clean face's values are from a cell of another width.", "In RPBE the reactant lies above the free molecule at this structure, so barriers and rates from that state mean little there."], "run_times": ["a search for a fragment's layers with the learned potential PET-MAD (274 atoms): 4,321 s on 16 vCPUs (AMD EPYC).", "anneals by molecular dynamics, and relaxations with a learned potential, and not DFT (166 atoms): 145 s on one shared H100.", "relaxations with a learned potential, and not DFT (166 atoms): 3 s on one shared H100.", "rev-vdW-DF2 relaxation of a slab in our DFT code, 4 runs (166 atoms): 204 to 1,444 s each on 16 vCPUs (AMD EPYC, Intel Xeon).", "rev-vdW-DF2 single point on a slab in our DFT code, with a search for lower electronic states, 4 runs (166 to 176 atoms): 44 to 1,193 s each on 16 vCPUs (AMD EPYC, Intel Xeon).", "a search for a fragment's poses with the learned potential PET-MAD (122 atoms): 1,490 s on 16 vCPUs (Intel Xeon).", "a search for a step's saddles with the learned potential PET-MAD, 2 runs (122 to 176 atoms): 1,273 to 2,530 s each on 16 vCPUs (Intel Xeon).", "a search for a fragment's poses among spectators with the learned potential PET-MAD (176 atoms): 2,486 s on 16 vCPUs (Intel Xeon).", "rev-vdW-DF2 search for a saddle and its ends in our DFT code, with the learned potential PET-MAD choosing the steps (176 atoms): 1,164 s on 16 vCPUs (AMD EPYC).", "r²SCAN+rVV10 single point on a slab in our DFT code, with a search for lower electronic states, 2 runs (166 to 176 atoms): 281 to 416 s each on 16 vCPUs (AMD EPYC, Intel Xeon).", "optB88-vdW single point on a slab in our DFT code, with a search for lower electronic states, 2 runs (166 to 176 atoms): 57 to 187 s each on 16 vCPUs (AMD EPYC, Intel Xeon).", "RPBE single point on a slab in our DFT code, with a search for lower electronic states, 2 runs (166 to 176 atoms): 88 to 125 s each on 16 vCPUs (AMD EPYC, Intel Xeon).", "rev-vdW-DF2 force constants of an adsorbate by finite differences in our DFT code, 2 runs (176 atoms): 1,258 to 2,347 s each on 16 vCPUs (Intel Xeon)."]}